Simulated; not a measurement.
{"formula": "LaAuOSe", "space_group": "Cmme", "property": "effective masses", "method": {"name": "r²SCAN without spin–orbit coupling or phonons, as the bare bands' conductivity masses, averaged over each edge's carriers at 300 K", "program": "The DFT code and BoltzTraP2 26.3.1", "known_error": "In our tests against HSE06 with spin–orbit coupling, r²SCAN's mean masses were 8% off for the electrons of 12 semiconductors and 13% off for the holes of nine, which were mostly too light."}, "notes": ["A carrier's mass is the harmonic mean over directions.", "The distance to the next band is the least at one k-point, among the states within 0.1 eV of the edge.", "Spin–orbit coupling on its heavy atoms can change the masses markedly.", "Coordinates of k are in the reciprocal axes of the conventional cell.", "The remaining notes are on the crystal's structure and ground state.", "In our tests on compounds of Rh, Ir, Pd, Pt or Au with oxygen or a halogen, the gap in r²SCAN was typically 30 to 50% narrower than HSE06's, which may itself be too wide."], "values": {"electron_mass_mₑ": 0.95, "electron_masses_by_direction_mₑ": {"along a": 0.7, "along c": 0.86, "along b": 1.8}, "electron_density_of_states_mass_mₑ": 1.6, "effective_density_of_conduction_states_at_300_K_per_cm3": 5e+19, "conduction_bottom_at": "near k = (0.8, 0, 0)", "distance_to_the_next_conduction_band_eV": 0.64, "hole_mass_mₑ": 0.38, "hole_masses_by_direction_mₑ": {"along a": 0.22, "along b": 0.37, "along c": 1.7}, "hole_density_of_states_mass_mₑ": 0.48, "effective_density_of_valence_states_at_300_K_per_cm3": 8.3e+18, "valence_top_at": "zone-boundary point k = (0, 0, 0.5)", "distance_to_the_next_valence_band_eV": 0.72}, "structure": {"cell": {"a": 5.89, "b": 5.915, "c": 9.538}, "sites": [["La", "4g", 0, 0.25, 0.3747], ["Au", "4e", 0.25, 0.25, 0], ["O", "4b", 0.25, 0, 0.5], ["Se", "4g", 0, 0.25, 0.7895]], "relaxed_in": "r²SCAN", "starting_structure": "a calculated one from the Open Quantum Materials Database"}, "ground_state": {"method": "r²SCAN", "program": "dft", "energy_above_hull_meV_per_atom": 0, "magnetic_order": "none"}, "run_times": {"this_property": ["r²SCAN single point with band energies, 2 runs (8 atoms, 64 k-points): 12 s (bands at 62 k-points) and 16 s (bands at 171 k-points) on 4 vCPUs (AMD EPYC).", "r²SCAN single point with band energies, 4 runs (8 atoms, 64 k-points): from 8 s (bands at 201 k-points) to 9 s (bands at 320 k-points) on 16 vCPUs (AMD EPYC), summing to 34 s.", "BoltzTraP2, band interpolation and Boltzmann transport (8 atoms, 2 bands, 647 irreducible k-points): 28 s on 4 vCPUs (AMD EPYC).", "Together these used 13 vCPU-minutes."]}}